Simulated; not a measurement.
{"material": "amorphous Zn₆₀In₄₀ oxide", "family": "amorphous oxide semiconductors", "design": {"base": "Zn", "second": "In", "second_percent": 40, "third": null, "third_percent": 0, "fourth": null, "fourth_percent": 0}, "nominal_atomic_percent": {"In": 18.18, "O": 54.55, "Zn": 27.27}, "method": "One cell of this glass, which learned potentials quenched from the melt and DFT then relaxed. One cell's values scatter about the glass's. Springs kept the hot anions from pairing. So fast a quench leaves more disorder than a real glass has, and the composition may really crystallise or unmix. VASP then calculated the cells in r²SCAN+rVV10 at one k-point, without spin. A cell counts as relaxed if no force is over 0.15 eV/Å. A learned potential proposes how the ions follow a strain or a field, and directions in which it slides are pinned. That can leave one cell's modulus a fifth too high. The moduli are Voigt's averages, an upper bound. Neighbours are counted within 1.32 times the cation's usual distance to its three nearest anions, and their means are over the cations. The mean bond length averages each kind of bond's median. The formation energy is from the elements' crystals and molecules, whose runs had their own cutoff and k-meshes, with no correction. The electrons' responses are plain r²SCAN's. ε∞ is from our DFT code, by perturbation theory on a 3×3×3 mesh, with the cells as VASP had relaxed them. The ions' part of κ is VASP's, with Born charges from a finite field at one k-point. The spectrum is VASP's, of independent electrons on a 3×3×3 mesh, with the empty bands raised by HSE06's shift. Tauc's line is fitted where α is 30,000 to 200,000 per cm, and no gap is given where it ends well below the cells' lowest transitions. The index is at 633 nm, from our DFT code's ε∞, with that spectrum's dispersion.", "check_against_measurements": {"summary": "Against measurements on dense films and bulk glasses of oxides and oxynitrides, this method's mean error, and its root-mean-square error in a change, were: density 1% low and 5% (45 cases); Young's modulus 18% low and 21% (29 cases); index 1% high and 3% (34 cases); dielectric constant κ 3% low and 37% (76 cases); Tauc gap 13% low and 23% (31 cases, and 1 with no value). Over amorphous materials of all sorts, they were 1% high and 2% for 50 bond lengths, and 1% high and 13% for 53 coordination numbers. No formation energy or thermal conductivity was compared. Those cases had ε∞ from VASP's finite field at one k-point, so the index and κ with our DFT code's ε∞ haven't been compared with measurements.", "properties": {"density": {"bar": "met", "least_change_taken_as_resolved": "12%"}, "Young's modulus": {"bar": "missed, with an error in a change of 21% (23% among films), against a bar of 11% and 64% for predicting no change", "least_change_taken_as_resolved": "26%"}, "refractive index": {"bar": "missed, with an error in a change of 4.1% among films, against a bar of 3.5% and 19% for predicting no change", "least_change_taken_as_resolved": "7%"}, "dielectric constant κ": {"bar": "missed, with an error in a change of 37% (45% among films), against a bar of 15% and 90% for predicting no change", "least_change_taken_as_resolved": "57%"}, "mean bond length": {"bar": "missed, with an error in a change of 2.7% among films, against a bar of 2% and 22% for predicting no change", "least_change_taken_as_resolved": "4%"}, "mean coordination number": {"bar": "missed, with an error in a change of 13% (15% among films), against a bar of 10% and 69% for predicting no change", "least_change_taken_as_resolved": "17%"}}}, "atoms_in_the_cell": {"In": 18, "O": 54, "Zn": 27}, "density_g_per_cm3": 6.104, "youngs_modulus_gpa": 85.847, "mean_coordination": 4.6, "mean_bond_length_angstrom": 2.057, "formation_energy_ev_per_atom": -1.627, "static_dielectric_constant": 13.995, "refractive_index": 2.227, "bulk_modulus_gpa": 78.6, "shear_modulus_gpa": 32.568, "electronic_dielectric_constant": 4.506, "hse06_gap_between_levels_at_gamma_ev": 2.155, "failures": [], "structure_from_the_learned_potential": {"cubic_cell_side_angstrom": 10.876, "positions_angstrom": {"In": [[8.611, 6.279, 6.387], [7.129, 4.156, 4.286], [0.209, 9.083, 5.604], [0.949, 2.848, 10.384], [4.142, 7.971, 0.751], [9.076, 1.29, 5.59], [3.741, 2.244, 3.724], [10.456, 10.196, 0.382], [6.605, 4.721, 1.066], [2.802, 7.451, 6.169], [1.728, 8.659, 9.358], [3.053, 0.427, 0.437], [1.693, 8.49, 2.655], [9.281, 8.72, 8.641], [5.098, 10.296, 2.683], [7.918, 1.439, 2.291], [5.563, 6.761, 6.554], [3.55, 5.213, 9.17]], "O": [[8.321, 2.19, 7.31], [0.532, 2.283, 8.435], [7.713, 6.151, 0.12], [9.469, 8.224, 6.517], [3.376, 9.988, 9.665], [10.739, 5.833, 1.725], [8.653, 9.351, 10.639], [10.872, 0.216, 6.111], [5.339, 5.976, 8.434], [7.681, 9.932, 7.969], [0.892, 8.594, 0.681], [0.083, 9.998, 9.111], [2.204, 8.866, 4.704], [4.369, 3.348, 8.214], [1.224, 8.134, 7.294], [6.066, 5.455, 2.968], [2.769, 6.768, 2.067], [8.182, 10.453, 4.771], [8.18, 6.865, 8.438], [4.997, 4.263, 10.825], [8.935, 5.427, 4.386], [9.728, 0.328, 2.21], [4.049, 6.051, 5.198], [0.976, 0.848, 0.521], [6.964, 10.59, 1.79], [7.041, 7.616, 5.42], [6.897, 4.99, 6.25], [3.255, 9.665, 1.723], [10.844, 6.974, 9.487], [2.987, 7.137, 10.094], [5.215, 8.179, 2.633], [3.235, 4.077, 2.767], [2.632, 0.199, 7.044], [7.532, 2.077, 4.255], [2.022, 4.699, 10.566], [8.257, 7.908, 2.633], [10.656, 8.515, 3.605], [2.69, 2.74, 5.656], [6.002, 8.447, 10.676], [4.433, 8.5, 6.927], [1.195, 5.424, 4.577], [4.657, 0.283, 4.495], [5.403, 0.853, 7.219], [6.469, 1.201, 10.026], [3.127, 2.266, 10.406], [2.403, 5.61, 7.406], [10.131, 4.926, 7.06], [9.818, 3.966, 10.082], [0.543, 3.216, 1.7], [10.401, 2.584, 4.618], [8.05, 3.459, 1.845], [5.306, 3.142, 5.029], [1.959, 0.895, 3.703], [4.431, 1.359, 1.885]], "Zn": [[1.328, 4.802, 2.726], [0.843, 0.489, 7.918], [6.526, 6.996, 9.472], [6.649, 7.348, 3.544], [9.778, 4.171, 1.212], [7.145, 0.917, 8.223], [2.597, 4.628, 5.693], [1.141, 6.436, 0.287], [6.806, 10.314, 10.644], [10.524, 4.418, 5.119], [9.717, 3.235, 8.181], [1.104, 1.716, 5.298], [3.557, 1.9, 7.234], [5.048, 2.432, 9.869], [4.073, 5.868, 3.243], [5.638, 3.777, 6.927], [8.961, 9.62, 3.219], [2.952, 10.584, 5.164], [9.759, 6.739, 3.111], [3.363, 3.686, 0.912], [6.033, 1.286, 5.421], [0.593, 6.123, 7.847], [0.529, 1.46, 2.496], [4.287, 10.161, 7.909], [9.263, 5.791, 9.763], [7.669, 9.291, 6.182], [7.697, 8.001, 0.848]]}}, "structure_relaxed_by_dft": {"cubic_cell_side_angstrom": 10.851, "positions_angstrom": {"In": [[8.586, 6.261, 6.363], [7.118, 4.136, 4.263], [0.208, 9.069, 5.594], [0.938, 2.845, 10.36], [4.121, 7.945, 0.735], [9.06, 1.3, 5.539], [3.736, 2.225, 3.722], [10.424, 10.191, 0.389], [6.58, 4.744, 1.058], [2.785, 7.422, 6.144], [1.726, 8.651, 9.339], [3.045, 0.431, 0.442], [1.677, 8.476, 2.647], [9.272, 8.68, 8.632], [5.087, 10.249, 2.671], [7.853, 1.447, 2.216], [5.547, 6.717, 6.551], [3.543, 5.186, 9.147]], "O": [[8.303, 2.191, 7.265], [0.548, 2.296, 8.398], [7.707, 6.154, 0.124], [9.446, 8.206, 6.507], [3.386, 9.964, 9.652], [10.704, 5.841, 1.722], [8.639, 9.322, 10.618], [10.829, 0.224, 6.094], [5.321, 5.971, 8.434], [7.642, 9.893, 7.999], [0.892, 8.591, 0.674], [0.074, 9.987, 9.096], [2.2, 8.833, 4.687], [4.373, 3.338, 8.2], [1.222, 8.123, 7.282], [6.05, 5.439, 2.963], [2.735, 6.737, 2.056], [8.11, 10.436, 4.79], [8.16, 6.837, 8.411], [4.965, 4.28, 10.807], [8.916, 5.413, 4.367], [9.681, 0.358, 2.203], [4.047, 6.024, 5.186], [0.971, 0.86, 0.518], [6.953, 10.528, 1.78], [7.017, 7.588, 5.424], [6.886, 4.957, 6.234], [3.246, 9.638, 1.712], [10.806, 6.973, 9.464], [2.971, 7.115, 10.059], [5.179, 8.13, 2.629], [3.225, 4.056, 2.778], [2.622, 0.189, 7.042], [7.535, 2.067, 4.202], [2.005, 4.684, 10.53], [8.22, 7.899, 2.65], [10.616, 8.526, 3.596], [2.7, 2.722, 5.652], [5.98, 8.435, 10.657], [4.425, 8.476, 6.885], [1.208, 5.453, 4.578], [4.663, 0.254, 4.485], [5.401, 0.85, 7.202], [6.512, 1.23, 10.027], [3.127, 2.262, 10.378], [2.398, 5.597, 7.388], [10.109, 4.917, 7.033], [9.788, 3.936, 10.059], [0.552, 3.226, 1.698], [10.406, 2.58, 4.582], [8.014, 3.469, 1.829], [5.305, 3.106, 4.996], [1.965, 0.879, 3.694], [4.452, 1.353, 1.886]], "Zn": [[1.338, 4.83, 2.715], [0.832, 0.488, 7.905], [6.519, 6.992, 9.452], [6.619, 7.32, 3.554], [9.753, 4.176, 1.229], [7.143, 0.925, 8.197], [2.607, 4.605, 5.68], [1.142, 6.422, 0.284], [6.799, 10.279, 10.582], [10.518, 4.415, 5.095], [9.698, 3.237, 8.14], [1.116, 1.701, 5.308], [3.548, 1.887, 7.242], [5.056, 2.43, 9.861], [4.064, 5.858, 3.231], [5.637, 3.709, 6.883], [8.9, 9.628, 3.22], [2.966, 10.537, 5.171], [9.73, 6.745, 3.112], [3.339, 3.683, 0.92], [6.06, 1.237, 5.387], [0.589, 6.111, 7.832], [0.515, 1.479, 2.518], [4.298, 10.122, 7.892], [9.24, 5.763, 9.74], [7.628, 9.261, 6.2], [7.676, 7.999, 0.865]]}}, "run_times": ["melt and quench on the learned potential PET-MAD-S 1.6, 6 runs (99 atoms): 2,056 to 3,878 s each on 16 vCPUs (AMD EPYC, Intel Xeon).", "r²SCAN response to a field in our DFT code, 4 runs (99 atoms): 30 to 32 s each on one H100."]}